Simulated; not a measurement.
{"formula": "SrRhCuSb2", "space_group": "P4/nmm", "property": "Bader charges", "method": {"name": "r²SCAN, with Bader's analysis of the density", "program": "our DFT code", "known_error": "In our tests on over 100 crystals, our DFT code's and VASP's mean charges of an element differed by 0.01 e in the median, and by about 0.3 e at most, in perchlorates, where our DFT code's match a calculation with all the electrons."}, "notes": ["Sites are numbered by element in the order of the structure's list, and are given only where an element's atoms differ by 0.05 e or more.", "A Bader charge is not an oxidation state: in a salt it's usually smaller, and in an alloy it also counts how the atoms share the space.", "Our own script averages the atoms' charges, and gives any maximum of the density on a bond between two like atoms of a non-metal or metalloid to those atoms.", "Electrons between the atoms, as in an electride, count as an atom's unless the density has a maximum there.", "The values leave out spin–orbit coupling."], "values": {"mean_charges_e": {"Sr": 1.42, "Rh": -0.67, "Cu": -0.2, "Sb": -0.27}, "charges_of_unlike_sites_e": {"Sb1": -0.41, "Sb2": -0.14}, "mean_basin_volumes_Å3": {"Sr": 19.1, "Rh": 21.9, "Cu": 16.7, "Sb": 27.0}}, "structure": {"origin_choice": 2, "cell": {"a": 4.633, "c": 10.402}, "sites": [["Sr", "2c", 0.25, 0.25, 0.2433], ["Rh", "2a", 0.75, 0.25, 0], ["Cu", "2c", 0.25, 0.25, 0.6283], ["Sb", "2b", 0.75, 0.25, 0.5], ["Sb", "2c", 0.25, 0.25, 0.8767]], "relaxed_in": "r²SCAN", "starting_structure": "a calculated one from the Open Quantum Materials Database"}, "ground_state": {"method": "r²SCAN", "program": "our DFT code", "energy_above_hull_meV_per_atom": 106, "magnetic_order": "none"}, "run_times": {"this_property": ["Our DFT code, r²SCAN single point with Bader charges (10 atoms, 384 k-points): 44 s on 4 vCPUs (Intel Xeon)."]}}